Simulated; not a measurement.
{"formula": "Na4HgAs2", "space_group": "R-3m", "property": "lattice thermal conductivity", "of": {"temperature_K": 300}, "method": {"name": "the phonons' Boltzmann equation with three-phonon, four-phonon and isotope scattering, and wave-like tunnelling between branches, on forces from r²SCAN+rVV10", "program": "The DFT code, phono3py 4.13 and FourPhonon 1.3, with our own scripts for the force constants", "known_error": "In our test of r²SCAN near 300 K on 44 crystals that are bonded in three dimensions, it lay typically 13% above single crystals' measured values and 50% above polycrystals', and one in ten was off by a factor of 2."}, "notes": ["The crystal is taken as perfectly ordered, and any mixing of its elements on one kind of site, as in a solid solution, would usually lower the conductivity, and greatly if their masses differ widely.", "The conductivity is a mean over directions, for the perfect lattice as it is at 0 K, whether or not that survives to this temperature.", "The force constants were fitted to the forces in 114 randomly displaced supercells, with Born charges found by perturbation theory with r²SCAN.", "The strongest bonds set the cubic forces' share, which says little of a loosely held atom.", "The carriers' medians are weighted by the heat that each mode carries, and that of the free path needn't be the product of the other two. These medians follow whichever modes still carry the heat, so more scattering can raise them.", "Branches are counted from the lowest at each wavevector.", "The phonons' mesh has 1,521 wavevectors, and a listed mode's share of the heat is that of all its equivalent wavevectors together. The modes nearest Γ also stand for the longer waves that the mesh misses, so their shares, and those of the lowest frequencies, depend on the mesh.", "Tunnelling between branches is in the conductivity, and is left out of the shares of the heat and of the medians.", "An element's sites are numbered in the order in which the structure lists them.", "Wavevectors q are in the reciprocal axes of the conventional cell.", "The values leave out spin–orbit coupling.", "The remaining notes are on the crystal's structure and ground state.", "Without spin–orbit coupling, a narrow gap in r²SCAN+rVV10 of a compound of Sb, Te, Hg or Tl can be too wide as well as too narrow."], "structure": {"cell": {"a": 5.057, "c": 26.174}, "sites": [["Na", "6c", 0, 0, 0.2073], ["Na", "6c", 0, 0, 0.4012], ["Hg", "3a", 0, 0, 0], ["As", "6c", 0, 0, 0.0947]], "relaxed_in": "r²SCAN+rVV10", "starting_structure": "a calculated one, made by putting other elements into a structure from the Materials Project or the Crystallography Open Database and relaxing it with the learned potential PET-OMat"}, "values": {"conductivity_W_per_m_K": 1.9, "conductivity_by_axis_W_per_m_K": {"a": 2.0, "b": 2.0, "c": 1.7}, "isotopically_pure_conductivity_W_per_m_K": 1.9, "conductivity_in_100_nm_grains_W_per_m_K": 1.4, "conductivity_by_axis_within_one_100_nm_grain_W_per_m_K": {"a": 1.5, "b": 1.5, "c": 1.2}, "frequency_below_which_heat_is_carried_in_100_nm_grains_cm-1": {"50%": 38, "90%": 114}, "percent_of_heat_by_the_lowest_three_branches_in_100_nm_grains": 57, "lattice_thermal_diffusivity_mm2_per_s": 1.3, "isochoric_heat_capacity_MJ_per_m3_K": 1.44, "heat_carriers": {"median_free_path_nm": 24, "median_speed_km_per_s": 1.8, "median_lifetime_ps": 13, "percent_of_heat_capacity_that_carries_half_the_heat": 1.2}, "frequency_below_which_heat_is_carried_cm-1": {"50%": 30, "90%": 93}, "percent_of_heat_by_frequency_cm-1": {"0 to 20": 26, "20 to 40": 39, "40 to 60": 12, "60 to 80": 10, "80 to 100": 4, "100 to 120": 2, "120 to 140": 2, "over 140": 5}, "percent_of_heat_by_branch": {"1": 26, "2": 21, "3": 21, "4": 8, "5": 7, "6": 4, "7 to 21": 13}, "modes_that_carry_the_most_heat": [{"branch": 3, "at": "q = (1/13, 0, 0)", "equivalent_wavevectors": 6, "frequency_cm-1": 20, "speed_km_per_s": 3.0, "lifetime_ps": 54, "percent_of_heat": 4.7}, {"branch": 2, "at": "q = (1/13, 0, 0)", "equivalent_wavevectors": 6, "frequency_cm-1": 12, "speed_km_per_s": 2.0, "lifetime_ps": 88, "percent_of_heat": 3.4}, {"branch": 3, "at": "q = (0, 1/13, 1/3)", "equivalent_wavevectors": 6, "frequency_cm-1": 23, "speed_km_per_s": 3.0, "lifetime_ps": 46, "percent_of_heat": 3.0}, {"branch": 3, "at": "q = (1/13, 0, 1/3)", "equivalent_wavevectors": 6, "frequency_cm-1": 21, "speed_km_per_s": 2.8, "lifetime_ps": 39, "percent_of_heat": 2.4}, {"branch": 1, "at": "q = (1/13, 0, 1/3)", "equivalent_wavevectors": 6, "frequency_cm-1": 14, "speed_km_per_s": 2.0, "lifetime_ps": 67, "percent_of_heat": 2.1}, {"branch": 3, "at": "q = (0, 0, 1/3)", "equivalent_wavevectors": 2, "frequency_cm-1": 17, "speed_km_per_s": 3.9, "lifetime_ps": 59, "percent_of_heat": 2.1}, {"branch": 1, "at": "q = (1/13, 1/13, 1/3)", "equivalent_wavevectors": 12, "frequency_cm-1": 19, "speed_km_per_s": 2.4, "lifetime_ps": 29, "percent_of_heat": 2.1}, {"branch": 2, "at": "q = (0, 1/13, 1/3)", "equivalent_wavevectors": 6, "frequency_cm-1": 16, "speed_km_per_s": 2.5, "lifetime_ps": 40, "percent_of_heat": 1.8}], "heat_capacity_weighted_anharmonic_linewidth_percent_of_frequency": 3.3, "cubic_forces_at_classical_thermal_displacements_percent_of_harmonic": 27, "four_phonon_percent_of_heat_carrying_phonons_scattering": 13, "tunnelling_percent_of_conductivity": 6}, "ground_state": {"method": "r²SCAN+rVV10", "program": "dft", "energy_above_hull_meV_per_atom": 0, "magnetic_order": "none"}, "notes_on_the_results": {"notes": ["The conductivity would be 15% higher without four-phonon scattering, and 1% lower in the relaxation-time approximation.", "Our own correction for the longest sound waves, which phono3py's mesh samples poorly, gives 10% of the conductivity.", "The grains' walls are taken to scatter every phonon. The conductivity in grains includes 0.12 W/(m K) of tunnelling, which was calculated again with the walls' scattering added to the modes' widths. The values by axis within one grain include tunnelling.", "Tunnelling isn't calculated again for the mean values without four-phonon scattering and with one isotope of each element, but is held at 0.12 W/(m K).", "By the fitted force constants, the lowest optical mode at Γ is 33 cm⁻¹, moving the atoms mostly perpendicular to c, with 71% of its kinetic energy on As and 29% on Na (15% on Na2 and 14% on Na1); and the lowest mode of the waves that double the cell, at q = (0, 0, 3/2), is 18 cm⁻¹, moving the atoms mostly perpendicular to c, with 67% of its kinetic energy on As and 33% on Na (18% on Na1 and 15% on Na2). Under 40 cm⁻¹ the fit can be off by tens of cm⁻¹, and can hide a weak instability. A mode can be low because its atoms are heavy, so these shares needn't show which atom is held most loosely.", "A separate calculation of its harmonic spectrum, by frozen waves, found no imaginary mode at its own wavevectors."]}, "run_times": {"this_property": ["Drawing of randomly displaced supercells: 2 s on 4 vCPUs (Intel Xeon).", "r²SCAN+rVV10 single point, 74 runs: from 4 s (21 atoms, 16 k-points) to 36 s (35 atoms, 18 k-points) on 16 vCPUs, summing to 15 min.", "r²SCAN+rVV10 single point, 44 runs: from 12 s (21 atoms, 2×2×2 k-mesh) to 33 s (28 atoms, 8 k-points) on 4 vCPUs (Intel Xeon), summing to 17 min.", "r²SCAN DFPT permittivity and Born charges with their ground state (7 atoms, 108 k-points, further k-points of its own for the field's response): 31 s on 16 vCPUs (Intel Xeon).", "phono3py and FourPhonon, phonon Boltzmann transport with three-phonon scattering and randomly sampled four-phonon processes, after a fit of force constants to given forces (7 atoms, 1,521 three-phonon q-points): 4.3 min on 16 vCPUs (Intel Xeon).", "Together these used 6.3 vCPU-hours."]}}